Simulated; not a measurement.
{"formula": "Nb2AuGa3", "space_group": "P6_3/mmc", "property": "optical response and colour of a metal", "method": {"name": "r²SCAN", "program": "dft", "known_error": "In our tests on 21 metals, its reflectance near 633 nm missed the measured one by 4 percentage points in the median, but by 19 to 28 in copper, TiN and AuAl₂, and in an earlier test by 38 in VN."}, "notes": ["The spectrum is that of independent particles, without local fields or spin–orbit coupling. The free electrons' damping isn't calculated, but taken as 0.1 eV. The transitions between bands are smeared by 0.1 eV, and their lifetimes, which would smooth peaks and dips, are left out.", "A reflectance is a flat surface's at normal incidence, and the colour is that of its mirror reflection in daylight. They and ε are means over polarisations. The film is free-standing and has that mean ε, and the sunlight is AM1.5G. The sphere is far smaller than the wavelength, and a value for a range is a mean over photon energy. The dip is the lowest clear local minimum from 390 to 750 nm, and its place is only rough.", "The lowest plasmon is taken as the first energy at which ε₁ rises through zero with an ε₂ under 2, or under 5 if that zero is sharp. The strongest peak of energy loss can lie far higher. Over 8 eV ε₁ often grazes zero, so the plasmon can be many eV wide, and another zero could have counted. Its energy hasn't been tested against measurement."], "structure": {"cell": {"a": 5.189, "c": 8.18}, "sites": [["Nb", "4f", "1/3", "2/3", 0.0749], ["Au", "2a", 0, 0, 0], ["Ga", "6h", 0.8251, 0.6502, 0.25]], "relaxed_in": "r²SCAN", "starting_structure": "a calculated one from the Alexandria database"}, "values": {"unscreened_plasma_energy_of_free_electrons_eV": 2.65, "least_unscreened_plasma_energy_over_polarisations_eV": 2.08, "polarisation_of_plasmon_and_onset": "along c", "lowest_plasmon_eV": 17.31, "interband_onset_eV": null, "reflectance_percent": {"450 nm": 49, "550 nm": 53, "633 nm": 53, "650 nm": 51}, "permittivity_at_633_nm": {"ε1": 11, "ε2": 25}, "dip_in_reflectance": {"wavelength_nm": 700, "reflectance_percent": 49}, "interband_ε2": {"0.5 eV": 48, "0.75 eV": 46, "1 eV": 35, "1.25 eV": 31, "1.5 eV": 28, "2 eV": 25, "3 eV": 15, "5 eV": 15}, "colour_CIELAB": {"L*": 78, "a*": -2, "b*": 4, "C*": 4}, "sunlight_absorbed_by_an_opaque_piece_percent": 45, "daylight_through_a_10_nm_film_percent": 18, "width_of_hyperbolic_range_eV": 0.0, "absorption_of_a_small_sphere_in_water_um2_per_um3": {"400 to 700 nm": 12, "700 to 1350 nm": 4.4}, "mean_interband_ε2_from_800_to_2500_nm": 37}, "ground_state": {"method": "r²SCAN", "program": "dft", "energy_above_hull_meV_per_atom": 25, "magnetic_order": "none"}, "notes_on_the_results": {"notes": ["The free electrons' plasma energy is 2.65 eV (2.1 across c and 3.5 along c). The plasmon is given for light polarised along c, where the crystal conducts best. That polarisation's ε₁ first rises through zero at 0.47 eV, but with an ε₂ of 50 that is too damped to count as a plasmon. The lowest zero that is sharp, or has little loss, is the plasmon at 17.31 eV.", "Up to 8 eV, the mean ε₂ of the transitions between bands has a local peak of 19 at 4.5 eV. For light polarised along c, the ε₂ of the transitions between bands is already over 1 at 0.3 eV, the lowest energy that is looked at, so no onset is given. A clear window, in which it stays under 1 just above the plasmon, is looked for only where the plasmon lies under 5 eV.", "At 633 nm, depending on the polarisation, it reflects 53% across c and 51% along c, a contrast of 3 points by the unrounded values.", "The absorption of a small sphere of it in water has no strong, clear peak between 0.5 and 5 eV, but rises to 34 μm² per μm³ by 5 eV. The sphere's plasmon needs ε₁ near −3.5 and a small ε₂.", "From 4.42 eV to 4.72 eV, ε₁ is negative for one polarisation and positive for another, and that is the widest of several such stretches. But to count as hyperbolic it has to be larger in size than ε₂ in both, and no such range is 0.05 eV wide. Within that stretch it comes nearest at 4.52 eV, where ε is 2.3 + 17i across c and −2.8 + 21i along c."]}, "run_times": {"this_property": ["r²SCAN single point with independent-particle optics (12 atoms, 486 k-points, 163 bands, k·p interpolation between the k-points): 1.9 min on 4 vCPUs (Intel Xeon)."]}}